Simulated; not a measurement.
{"formula": "HfZr3P4", "space_group": "Pm-3m", "property": "Bader charges", "method": {"name": "r²SCAN, with Bader's analysis of the density", "program": "our DFT code", "known_error": "In our tests on over 100 crystals, our DFT code's and VASP's mean charges of an element differed by 0.01 e in the median, and by about 0.3 e at most, in perchlorates, where our DFT code's match a calculation with all the electrons."}, "notes": ["A Bader charge is not an oxidation state: in a salt it's usually smaller, and in an alloy it also counts how the atoms share the space.", "Our own script averages the atoms' charges, and gives any maximum of the density on a bond between two like atoms of a non-metal or metalloid to those atoms.", "Electrons between the atoms, as in an electride, count as an atom's unless the density has a maximum there.", "The values leave out spin–orbit coupling."], "values": {"mean_charges_e": {"Hf": 1.82, "Zr": 1.74, "P": -1.76}, "mean_basin_volumes_Å3": {"Hf": 13.5, "Zr": 13.4, "P": 23.2}}, "structure": {"cell": {"a": 5.274}, "sites": [["Hf", "1a", 0, 0, 0], ["Zr", "3c", 0, 0.5, 0.5], ["P", "1b", 0.5, 0.5, 0.5], ["P", "3d", 0.5, 0, 0]], "relaxed_in": "r²SCAN", "starting_structure": "a calculated one from the Alexandria database"}, "ground_state": {"method": "r²SCAN", "program": "our DFT code", "energy_above_hull_meV_per_atom": 57, "magnetic_order": "none"}, "notes_on_the_results": {"notes": ["The remaining notes are on the crystal's structure and ground state.", "Another structure of this formula, one from OQMD in space group P3m1, lies 56 meV per atom below the crystal."]}, "run_times": {"this_property": ["Our DFT code, r²SCAN single point with Bader charges (8 atoms, 686 k-points): 15 s on 4 vCPUs (Intel Xeon)."]}}